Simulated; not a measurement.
{"formula": "Ti2PdCu3", "space_group": "C2/c", "property": "magnetic ground state among collinear orders", "method": {"name": "r²SCAN", "program": "dft", "known_error": "On metals with no moment on V to Ni or in an f shell in our tests, it told rightly whether a magnet has a net moment or is an antiferromagnet in 4 of 7, gave moments to 7 of 18 that have no magnetic order, and made weak magnets' moments several times too large. Its competing phases and elements may have used any of our builds. Put on one zero, their energies agreed within 0.13 meV per atom in nine of ten, but about one magnetic run in fifty ended in another state."}, "notes": ["The moments are spins alone, and a site's is that within a sphere whose radius is about 0.4 of its atom's shortest bond."], "caution": "Some of these results are doubtful; see the notes after them.", "values": {"magnetic_order": "antiferromagnetic", "kind_of_order_is_decided_in_this_method": true, "net_moment_μB_per_formula_unit": 0.0, "site_moments_μB": {"Ti": [0.35, -0.35]}, "list_of_orders": [{"order": "the ground state's order (spins opposed in half of the Ti–Ti pairs at 2.57 Å, none at 4.21 Å and all at 4.94 Å)", "energy_meV_per_magnetic_atom": -9.6}, {"order": "spins opposed in half of the Ti–Ti pairs at 2.57 Å, all at 4.21 Å and all at 4.94 Å", "energy_meV_per_magnetic_atom": -6.5}, {"order": "spins opposed in half of the Ti–Ti pairs at 2.57 Å, none at 4.21 Å and none at 4.94 Å", "energy_meV_per_magnetic_atom": -6.4}, {"order": "no moments", "energy_meV_per_magnetic_atom": 0}]}, "structure": {"cell": {"a": 6.704, "b": 7.403, "c": 6.703, "beta": 100.64}, "sites": [["Ti", "8f", 0.1264, 0.2448, 0.123], ["Pd", "4e", 0, 0.9157, 0.25], ["Cu", "4e", 0, 0.5729, 0.25], ["Cu", "8f", 0.2365, 0.412, 0.5]], "relaxed_in": "r²SCAN", "starting_structure": "a calculated one from the Alexandria database"}, "ground_state": {"method": "r²SCAN", "program": "dft", "energy_above_hull_meV_per_atom": 79}, "notes_on_the_results": {"notes": ["By their coarse meshes of k-points, the list's energies can be several meV off.", "Spins are parallel out to 2.55 Å, and opposed in all of the Ti–Ti pairs at 2.61 Å. The spins form (001) layers 1.7 Å apart, two up and two down. DFT often gives a metal weak moments that the real one lacks, so this one's may not be real.", "This is the lowest state found from ten collinear starts. The list's distances and energies, per Ti, are from rougher runs with fewer k-points, on the structure relaxed from parallel spins. With the two compared states relaxed and with the full k-points, this state lies 10.9 meV per Ti below the state without moments."]}}